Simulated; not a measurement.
{"property": "core-level binding energies and their shifts (XPS)", "surface": "β-Si₃N₄(10-10) with 4.5 NH₂ and 4.5 NH per nm²", "species": "HBr (hydrogen bromide), after a reaction on the surface. It is split into Br (with no bond to the surface) and H (bonded to the surface's N). Within the adsorbate 1 Br–H bond opened.", "structure_from": "r²SCAN+rVV10 in our DFT code relaxed it, after a search with a learned potential. That search was for the whole adsorbate and met this product on the way, so other products may lie lower, and the barrier to it wasn't calculated. In that functional it lies at -1.77 eV from the clean slab and the free adsorbate.", "series": ["Core levels of the products of the adsorption of the hydrogen halides on β-Si₃N₄(10-10) with 4.5 NH₂ and 4.5 NH per nm², changing the halogen", "Core levels of the products of the adsorption of HBr on NHx-ended silicon nitride, changing its form and face"], "slab": "The slab was cut from the bulk crystal, with six planes of Si. Its lowest layers are held at the bulk's places, and their cut bonds are capped with H. Its top was annealed with the learned potential PET-MAD-S 1.6, and r²SCAN+rVV10 then chose among several forms. Here its cell has 36 Si, 54 N, 31 H and Br in all, on 1.32 nm², which makes 0.76 of the added species per nm².", "definition": "A binding energy is the energy that takes one electron out of that atom's core shell, with the other electrons relaxed and the nuclei held, as in the main line of an X-ray photoelectron spectrum (XPS). It counts from the clean face's vacuum level, with the substrate's own lines held where they are on the clean face, as spectra are aligned in practice. A measured spectrum counts from the sample's Fermi level, and so lies several eV lower, so it's the distances between the lines here, the substrate's included, that compare with one. A shift is this line less the other, so that a positive one is a higher binding energy. Its initial-state part is the change in the depth of the shell's Kohn–Sham level without a hole, and its final-state part is the rest, which is negative where the hole is better screened. Satellites, multiplets and vibrations are left out.", "method": "Plane-wave PAW DFT in VASP 6.6.1, in r²SCAN, HSE06 and PBEsol, all on that one structure, with a cutoff of 450 eV, real-space projectors, Gaussian smearing of 0.05 eV, the Γ point, and the Coulomb kernel cut off across the vacuum. The PAW files are Si_GW, N_GW, H and Br_GW. Each energy is the difference of two self-consistent total energies, with and without the hole (ΔSCF). The hole is spherical and has no spin, and the rest of the core is frozen. The runs have no spin. The electron leaves the slab. Our own classical correction turns the thin slab, with a hole in every cell, into a thick solid with one hole. It treats the hole as a charge in a layered dielectric (after Komsa and Pasquarello, Phys. Rev. Lett. 110, 095505, 2013), whose permittivity is the slab's own answer to a field in r²SCAN. With a hole the bands' fillings are held, with few or no empty bands, so VASP's warnings of too few bands and of their order are expected. The energy is minimised until a step gains under 3 meV, or for at most 16 steps (twice, if those still gain over 30), in PBEsol from the ground state's orbitals, and then in each other functional from the last one's. That aims at the state which grows out of the ground state, though where the hole pulls an empty level down, electrons can drift into it. Charges are Bader's, from critic2, and count the hole's own. They're only a rough guide to a shift, since a hole makes its atom's basin swell, and the border between two atoms of one element moves easily. So a species' gain of Bader electrons overstates what the hole draws from the slab, most of all where its atom is bonded to the surface. A bond here is a distance within about 0.4 Å of the sum of two covalent radii.", "scale": "The calculation gives only differences, so each functional is made to match one measured line of each element, which no shift depends on: Br 3d5/2 at 77.36 eV in HBr gas (as given by Beach, 1985); N 1s at 405.52 eV in NH3 gas (as given by Jana and Herbert, 2023); Si 2p3/2 at 107.1 eV in SiH4 gas (our estimate from the 107.3 eV that Ozaki et al., 2016 give for Si 2p, which we take for the doublet's centre).", "known_errors": "Our lab check was on OH, water and small molecules on oxides, half of them on TiO₂. r²SCAN missed 14 measured shifts between two lines of one element in one sample by 0.30 eV on average, or 11% of their mean size (HSE06 by 0.31 eV and PBEsol by 0.29 eV), and by 1.1 at most, and had the right sign in 14 of the 14 of 0.2 eV or more. It missed 4 distances between lines of unlike elements by 0.34 eV on average, or 0.16% (HSE06 by 0.26 eV and PBEsol by 0.53 eV), and by 0.5 at most. That met our own marks. It had no case like this one, with such a species on this sort of substrate, so these values' errors may be larger. On the molecules by which we chose the PAW files, r²SCAN's shifts differed on average from those of all-electron PySCF, whose whole core relaxes, by 0.08 eV for Br (3%; 4 molecules; 0.01 eV in the final-state part alone), 0.04 eV for N (1%; 8 molecules; 0.02 eV in the final-state part alone) and 0.18 eV for Si (7%; 6 molecules; 0.11 eV in the final-state part alone). In tests on a few insulators and semiconductors, a line moved by 0.03 eV on average and 0.16 at most with the holes twice as far apart, at the same coverage (21 holes, in PBEsol); by 0.03 eV on average and 0.10 at most with a thicker slab (9 holes, in PBEsol); by 0.01 eV on average and 0.08 at most with a finer k-mesh (15 holes, in PBEsol); by 0.03 eV on average and 0.13 at most with a cutoff of 600 eV and exact projectors (9 holes, in r²SCAN). Between our thin slabs of one compound, the distance of the substrate's own lines from each other varies by up to about 0.4 eV (0.7 in SrTiO₃). No shift of a surface species from a free molecule was checked against measurements, and such a one also has the error of the face's vacuum level. The lines are for this coverage, and include the field of the species in the other cells. In three PBEsol tests outside metals, a quarter of the coverage moved a line by 0.14 to 0.37 eV, or 14 to 27% of the species' change to the vacuum level. A line also depends on its structure: bonds 0.02 Å shorter moved one molecule's Hf 4f by 0.22 eV.", "substrate": {"about": "Its own lines are of a hole on one atom near the clean slab's middle, which is only 4 Å under its outermost atoms, moved by their initial-state shifts to the mean of that element's atoms there.", "binding_energy_eV": {"Si 2p3/2": {"r²SCAN": 105.57, "HSE06": 105.59, "PBEsol": 105.45}, "N 1s": {"r²SCAN": 401.35, "HSE06": 401.4, "PBEsol": 401.47}}, "electronic_permittivity_in_the_slab's_middle_in_r²SCAN": 3.7, "change_of_the_vacuum_level_from_the_clean_face's_in_r²SCAN_eV": 0.51}, "lines": [{"line": "Br 3d5/2", "atom": "Br1", "which_is": "Br (which has no bond to the surface)", "atoms_like_it_with_itself": 1, "hydrogen_bonds": ["accepted from N, 2.46 Å from the H", "accepted from N, 2.44 Å from the H", "accepted from N, 2.27 Å from the H"], "height_over_the_clean_face's_outermost_heavy_atom_ang": 0.8, "binding_energy_eV": {"r²SCAN": 71.92, "HSE06": 71.87, "PBEsol": 72.04}, "shifts": [{"from": "free HBr's Br bonded to H", "eV": {"r²SCAN": -5.44, "HSE06": -5.49, "PBEsol": -5.32}, "initial-state_part_in_r²SCAN_eV": -3.3, "final-state_part_in_r²SCAN_eV": -2.14}], "in_r²SCAN": {"bader_charge_without_and_with_the_hole_e": [-0.8, 0.04], "species'_gain_of_bader_electrons_with_the_hole": 0.17, "correction_for_the_hole's_images_already_included_eV": 2.4}}, {"line": "N 1s", "atom": "N2", "which_is": "surface N bonded to 3 H and Si", "atoms_like_it_with_itself": 1, "bond_lengths_ang": {"H": [1.03, 1.03, 1.05], "Si": [1.83]}, "hydrogen_bonds": ["donated to N, 1.90 Å from the H", "donated to N, 1.89 Å from the H", "donated to Br, 2.27 Å from the H"], "height_over_the_clean_face's_outermost_heavy_atom_ang": 0.0, "binding_energy_eV": {"r²SCAN": 404.26, "HSE06": 404.34, "PBEsol": 404.16}, "shifts": [{"from": "the substrate's own line", "eV": {"r²SCAN": 2.92, "HSE06": 2.94, "PBEsol": 2.69}, "initial-state_part_in_r²SCAN_eV": 2.04, "final-state_part_in_r²SCAN_eV": 0.88}], "in_r²SCAN": {"bader_charge_without_and_with_the_hole_e": [-1.6, -1.49], "correction_for_the_hole's_images_already_included_eV": 2.26}}], "agreement_of_the_functionals": {"shifts_whose_sign_they_agree_on": 2, "shifts_whose_sign_they_disagree_on": 0, "their_mean_span": "0.21 eV, or 5% of the shifts' mean size"}, "clean_face's_top_atoms'_binding_energies_in_r²SCAN_eV": ["N bonded to 2 H and Si, 0.0 Å deep: 402.44", "N bonded to H and 2 Si, 2.2 Å deep: 401.51", "N bonded to 3 Si, 2.4 Å deep: 401.51"], "structure": {"about": "In Å, with z along the outward normal. The atoms with lines are numbered, and the rest of the species and the slab's nearest atoms follow.", "cell_ang": [[11.558, 0.0, 0.0], [-1.572, 11.451, 0.0], [0.0, 0.0, 20.0]], "atoms": ["Br1 0.00 0.00 0.00", "N2 -2.10 -2.42 -0.83", "H -3.05 -2.18 -0.50", "H -1.72 -3.33 -0.51", "H -1.46 -1.68 -0.47", "Si -2.06 -2.37 -2.66", "H -0.67 0.98 -2.13", "H 1.10 -0.57 -2.12", "N -0.13 -4.32 -0.82", "N -4.25 -0.74 -0.82", "N -0.44 -2.73 -3.04", "N -2.63 -0.81 -3.04", "H -3.60 -0.12 -0.34", "H 0.39 -3.59 -0.35", "N -3.13 -3.58 -3.22", "H 1.97 2.26 -0.57", "Si 0.11 -4.29 -2.54", "Si -4.26 -0.48 -2.54", "N 1.37 -0.64 -3.10", "N -0.83 1.28 -3.10"]}, "run_times": ["the ground state of a slab in VASP, in PBEsol and then r²SCAN and then HSE06, with its answer to a field (122 atoms): 750 s on 16 vCPUs (Intel Xeon).", "a core hole of a slab in VASP, in PBEsol and then r²SCAN and then HSE06, 2 runs (122 atoms): 299 to 317 s each on 16 vCPUs (Intel Xeon)."]}